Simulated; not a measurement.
{"formula": "Cr3Mn2Ga2", "space_group": "R-3m", "property": "magnetocrystalline anisotropy and orbital moments", "method": {"name": "r²SCAN with spin–orbit coupling, in the projected form, by second variation, summed by tetrahedra", "program": "dft", "known_error": "On 20 ferromagnetic metals in our tests, given their measured structures and orders, it had the measured easy direction for 16 and the anisotropy constant within a factor of two for 10, but another order can reverse its sign. r²SCAN has no unique form for spins that can tilt. On 60 random magnets with small cells, in the DFT code but with smearing, older PAW data and coarser k-meshes, the spin–orbit part in its multicollinear form, which we trust less, differed from the projected form's by a median of 21%, and had the other sign for 6. In the projected form, second variation came within 10% of self-consistent runs for 56 of the 58 of those that had both."}, "notes": ["The anisotropy is for 0 K, and includes the dipolar energy. We haven't tested the orbital moments against measurements.", "The remaining notes are on the crystal's structure and ground state.", "r²SCAN puts the magnetic metals Cr, Fe and Co too low in energy beside many of their compounds, so one that has been made can seem unstable, most of all where that element is among its competing phases.", "r²SCAN can give a metal moments that are too large, or that the real one lacks, and can choose the wrong order.", "r²SCAN's large moments on Cr made several metals' volumes over 5% too large in our tests."], "structure": {"cell": {"a": 4.302, "c": 18.549}, "sites": [["Cr", "3a", 0, 0, 0], ["Cr", "6c", 0, 0, 0.149], ["Mn", "6c", 0, 0, 0.2847], ["Ga", "6c", 0, 0, 0.4277]], "relaxed_in": "r²SCAN", "starting_structure": "a calculated one from the Alexandria database"}, "values": {"anisotropy_constant_MJ_per_m3": -0.6, "anisotropy_energy_meV_per_magnetic_atom": -0.074, "easy_plane_at_right_angles_to": "c", "direction_is_clear_of_the_k_point_error": true, "orbital_moments_μB": {"spins along c": {"Cr1": -0.016, "Cr2": -0.009, "Mn": 0.007}, "spins along a": {"Cr1": -0.013, "Cr2": -0.015, "Mn": 0.01}}}, "ground_state": {"method": "r²SCAN", "program": "dft", "energy_above_hull_meV_per_atom": 44, "magnetic_order": "antiferromagnetic"}, "notes_on_the_results": {"notes": ["In the calculated order, spins are opposed in all of the Cr2–Mn pairs at 2.52 Å and in all of the Cr2–Cr2 pairs at 2.57 Å. An element's sites are numbered as they come in the structure. The real crystal's pattern can be another.", "Spin–orbit coupling is added to the collinear state by second variation. In r²SCAN the spin moments within atomic spheres are Cr1 ±3.20, Cr2 ±2.90, Mn ±3.55 μB. The magnetic atoms are taken to be those of Cr1, Cr2 and Mn.", "The spins lie in the plane at right angles to c. Along c they cost 0.074 meV per magnetic atom more, so K = −0.60 MJ/m³.", "In meV per magnetic atom, the energy along a less that along c is made of −0.046 from spin–orbit coupling in second variation with smearing, −0.001 from removing the smearing and −0.027 from the dipolar fields between the atoms (without a sample's shape). Half the change in each element's spin–orbit energy is Cr −0.015, Mn −0.022, Ga −0.009. That splits what two elements cause together equally between them, and would add up to the first part if second order were exact.", "Orbital moments are means over a site's atoms, projected on orthogonalised (Löwdin) atomic orbitals, in second variation, and positive where parallel to the atom's spin.", "The dipolar part is summed over the spin density of the run without spin–orbit coupling. It leaves out each atom's field on itself, taking an atom to be all the points that lie nearest to it. With touching spheres as the atoms, it would be −0.028 meV per magnetic atom, in place of −0.027.", "In its projected form, r²SCAN sees the spin density only along the direction that is being tested, so a tilt of the spins away from that direction has no exchange field.", "The finest k-mesh has 1,568 points. The directions' energies are summed on it by tetrahedra, which have no smearing but converge more slowly with the k-mesh. The density, the spin and orbital moments and the elements' shares have a Gaussian smearing of 0.1 eV. The PAW data and the cutoff, of 528 eV, are the defaults of the DFT code."]}, "run_times": {"this_property": ["r²SCAN single point (14 atoms, 196 k-points, spin-polarised): 43 s on 4 vCPUs (Intel Xeon).", "NumPy and SciPy, dipolar sum over the spin density: 18 s on 4 vCPUs (Intel Xeon).", "r²SCAN single point with force-theorem magnetic anisotropy, continued from the converged state, 2 runs (14 atoms, 196 k-points, spin-polarised): 2.6 min and 11 min (1,568-point k-mesh for the non-self-consistent bands) on 4 vCPUs (Intel Xeon).", "Together these used 59 vCPU-minutes."]}}